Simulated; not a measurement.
{"formula": "YHgTc2O8", "space_group": "P-3m1", "property": "band gap", "method": {"name": "HSE06, without phonons or spin–orbit coupling", "program": "dft", "known_error": "In our tests HSE06 and r²SCAN disagreed on which magnets are half-metals, as on Co₂MnSi and Co₂FeSi, and we have no test of one spin's gap against measurement."}, "notes": ["HSE06 exaggerates a metal's splitting of the spins, and can make a half-metal of one that really has no such gap, or no moments.", "The calculation keeps the crystal's symmetry, so it could miss a gap that needs orbitals or charges to order, or atoms to pair.", "Spin–orbit coupling, which is left out, can open a gap in a partly filled 4d or 5d shell.", "An atomic sphere holds only a third to three quarters of a 4d or 5d ion's spin.", "The remaining notes are on the crystal's structure and ground state.", "Without a U, r²SCAN+rVV10 can turn an insulating oxide or halide with moments into a metal.", "r²SCAN+rVV10 can give a metal moments that are too large, or that the real one lacks, and can choose the wrong order."], "caution": "Some of these results are doubtful; see the notes after them.", "structure": {"cell": {"a": 6.117, "c": 7.283}, "sites": [["Y", "1a", 0, 0, 0], ["Hg", "1b", 0, 0, 0.5], ["Tc", "2d", "1/3", "2/3", 0.2473], ["O", "2d", "1/3", "2/3", 0.4797], ["O", "6i", 0.1783, 0.8217, 0.1646]], "relaxed_in": "r²SCAN+rVV10", "starting_structure": "a calculated one from the Alexandria database"}, "values": {"band_gap_eV": 0.0, "gap_of_one_spin_eV": 2.02, "sizes_of_the_largest_moments_within_atomic_spheres_μB": {"Tc": 0.21}}, "ground_state": {"method": "r²SCAN+rVV10", "program": "dft", "energy_above_hull_meV_per_atom": 125, "band_gap_eV": 0.0, "band_gap_with_spin_orbit_eV": 0.0, "magnetic_order": "ferromagnetic"}, "notes_on_the_results": {"notes": ["It is a half-metal in HSE06: the minority spin has a gap of 2.02 eV, with the Fermi level about 1.6 eV above the gap's lower edge.", "HSE06's state is the lower of two that were found with the d or f orbitals filled differently, by 6 meV per atom.", "In r²SCAN+rVV10 it is a half-metal too.", "The remaining notes are on the crystal's structure and ground state.", "The crystal's strongest bonds, judged by their lengths, formed layers before its relaxation, and now form a three-dimensional network.", "The Tc ions lie on a symmetry axis and, by a rough count from the net moment, may have their d level partly filled. Uniform strains that split it led to no clearly lower state, but no run started from a Jahn–Teller distortion that alternates from ion to ion. So r²SCAN+rVV10 could have missed a gap that needs such a distortion, or an order of the orbitals or charges.", "The ground state's Fermi level lies about 0.4 eV above a gap of about 1.2 eV, with 1 electron between them for every 12 atoms."]}, "run_times": {"this_property": ["HSE06 single point with band energies (12 atoms, 100 k-points, bands at 5 k-points, spin-polarised): 46 s on 16 vCPUs (AMD EPYC).", "HSE06 single point with band energies (12 atoms, 100 k-points, bands at 5 k-points, spin-polarised): 64 s on 32 vCPUs (Intel Xeon).", "PBEsol+U single point, 2 runs (12 atoms, 18 k-points, spin-polarised): 5 to 6 s each on 4 vCPUs (AMD EPYC).", "PBEsol+U search for the lowest filling of the orbitals (12 atoms, 18 k-points, spin-polarised, light settings): 87 s on 4 vCPUs (AMD EPYC).", "PBEsol+U single point, 2 runs (12 atoms, 18 k-points, spin-polarised): 5 to 10 s each on 4 vCPUs (AMD EPYC).", "Together these used 54 vCPU-minutes."]}}